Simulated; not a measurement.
{"stack_from_the_bottom_up": "MoSi2(110) | 3 atomic planes of N-terminated TiN(111) | MoSi2(110)", "subject": "The electrical resistance and the adhesion of a thin crystalline layer between two conductors, as at the floor of a via in a chip's wiring.", "series": ["Conductors on both sides of 3 atomic planes of N-terminated TiN(111) (what changes is the conductor, and with it the match of the lattices)", "Films of N-terminated TiN(111) between two crystals of MoSi2(110) (what changes is the film's thickness)"], "method": {"structure": "Plane-wave PAW r²SCAN in our DFT code, at 0 K, with a smooth cutoff centred on 510 eV and no spin–orbit coupling. The slab has 111 atoms and 53 Å², with vacuum beyond it and a dipole correction. Its crystals share one plane lattice, at which each bulk was relaxed along the normal. Each lead's outer planes keep that bulk's spacing, and the upper ones move as one block. The rest was relaxed with 16 k-points in the plane and 0.2 eV of Gaussian smearing, without spin.", "search": "The learned potentials PET-MAD-XS and PET-MAD proposed forms, in 360 relaxations and short anneals. Those varied each crystal's translation and twin, and the number of each lead's atoms at its face (by whole formula units), which come from or go to its bulk. 2 of 2 independent searches ended within 0.01 J/m² of PET-MAD's lowest. r²SCAN relaxed 5 forms, and the lowest that kept both leads' crystals whole is given. The faces, their terminations and orientation, and the repeat were chosen, and not searched. The interfaces were kept sharp, so mixing and reaction weren't tried.", "resistance": "Landauer transmission at zero bias between two semi-infinite perfect crystals, from plane-wave PAW DFT in our DFT code, in r²SCAN, PBEsol and LAK (the meta-GGA of Lebeda, Aschebrock and Kümmel), all on one structure. The junction's potential comes from a slab of 201 atoms, with about 15 Å or more of each crystal, k-points that span 38 Å or more, a Gaussian smearing of 0.1 eV and no search for lower electronic states. Each crystal's potential comes from a bulk run of its own. The plane waves fade out smoothly around 510 eV in r²SCAN, 480 eV in PBEsol and 570 eV in LAK. The conductance per area, G, is averaged over the electrons' energies at 300 K, with the atoms at rest, and is summed over 1,094 inequivalent k-points in r²SCAN, which the program refined. With G₁ and G₂ the perfect crystals' ballistic conductances, the specific resistance is 1/G − (1/G₁ + 1/G₂)/2, a formula that takes the arriving electrons' directions to be randomised. 1 fΩ m² is 10⁻¹⁵ Ω m².", "adhesion": "The work of adhesion parts two materials. A bare lead is left with a perfect, pure face, for which any atoms come from or go to its bulk, and a film stays on its other side. The stack has the same layers from both ends, so only its upper side was parted. Each half keeps the stack's plane lattice, and was shaken and relaxed by r²SCAN, with no search for reconstructions. The energies are single points with 36 k-points and 0.15 eV of smearing, extrapolated to none, each with a search for lower electronic states, which tries other magnetic orders in r²SCAN only. PBEsol and RPBE use r²SCAN's structures, scaled evenly to their own mean volume of the two leads."}, "checks_and_errors": {"resistance": "This method missed its lab check. On sharp joins of 27 pairs of elemental metals, the main method differed from the resistances measured in cold, mostly sputtered multilayers by a factor of 1.8 on average, with 16 too high, and several off by over threefold. A magnet counted by a quarter of the sum of its two spins' resistances. Without the 4 pairs that mix most in those samples the mean factor was 1.6. Where two pairs' measurements differ by over 75%, it ordered them rightly 83% of the time. Through a layer of h-BN it was many orders of magnitude under the one measurement, whose transferred sheet may not have been in clean contact. We found no usable measurement for a conducting liner, a residue or a compound's join. As a second code, SIESTA with TBtrans repeated 88 of our smaller junctions in PBEsol, on the same structures and by the same formula. Of those, 53 had a liner or residue, and 81 were drawn at random. It gave no result on 2 more. It hadn't finished 2 more. Our DFT code's whole resistance differed from SIESTA's by a median 1.9%, and by at most 17%.", "adhesion": "Works of adhesion missed our lab check, on 12 similar pairs, nearly all with Cu. Clean cells at 0 K differed from the measurements, most of which were made hot, by 99% of their size on average (10 too high).", "our_tests_of_these_stacks": "In 12 stacks, longer leads with refined k-points moved the resistance by under 4%, but by 9% through graphene. In eight, denser k-points moved the work by under 1%. Relaxing 4 Å more of each lead moved the work by up to 3%, and the resistance by up to 4% in six joins and by 5, 9 and 21% through three crystalline films. In 11 such stacks drawn at random, a search of twice the effort from another seed found a form over 0.01 J/m² lower once, by 0.08 J/m². The match matters more: Mo(001) | TiN(001) | Mo(001) had about three times the resistance and twice the adhesion with Mo[100] along TiN[110], atom for atom, as with their cube axes aligned, at 8:9 cells. ", "limits": "The film has no vacancies or grain boundaries, and its atoms are at rest, so it lacks a real film's own resistivity, and its resistance needn't rise with its thickness. A real liner is often amorphous, off its formula or oxidised. A small repeat has no widely spaced misfit dislocations, and fixes the crystals' orientation and strain."}, "layers_in_r²SCAN": {"lower MoSi2": {"crystal": "C11b", "surface_cells": 3, "principal_strains_in_the_plane_percent": [0.4, 0.3], "strain_along_the_normal_percent": -0.1}, "TiN": {"crystal": "rock salt", "surface_cells": 7, "principal_strains_in_the_plane_percent": [-0.6, -0.8], "height_from_its_lowest_atom_to_its_highest_A": 2.5, "mean_and_largest_distance_of_an_atom_from_its_crystal's_site_A": [0.1, 0.31], "least_angle_between_its_closest_rows_of_metal_or_Si_atoms_and_those_of_the_crystal_below_deg": 19}, "upper MoSi2": {"crystal": "C11b", "surface_cells": 3, "principal_strains_in_the_plane_percent": [0.4, 0.3], "strain_along_the_normal_percent": -0.1, "least_angle_between_its_closest_rows_of_metal_or_Si_atoms_and_those_of_the_crystal_below_deg": 19}, "atoms_added_to_the_lower_and_the_upper_lead's_perfect_face": [0, 0]}, "resistance": {"by_method": {"r²SCAN": {"specific_resistance_fOhm_m2": 19.6, "conductance_per_fOhm_m2": 0.03529, "perfect_crystal's_ballistic_conductance_per_fOhm_m2": 0.114, "percent_of_channels_reflected": 69.1, "program's_estimate_of_the_k_sum's_error_in_the_conductance_percent": 1.0}, "PBEsol": {"specific_resistance_fOhm_m2": 15.7, "conductance_per_fOhm_m2": 0.04191, "perfect_crystal's_ballistic_conductance_per_fOhm_m2": 0.122, "percent_of_channels_reflected": 65.7, "program's_estimate_of_the_k_sum's_error_in_the_conductance_percent": 1.0}, "LAK": {"specific_resistance_fOhm_m2": 23.6, "conductance_per_fOhm_m2": 0.03021, "perfect_crystal's_ballistic_conductance_per_fOhm_m2": 0.105, "percent_of_channels_reflected": 71.3, "program's_estimate_of_the_k_sum's_error_in_the_conductance_percent": 1.0}}, "range_across_methods_as_percent_of_their_mean": 40.4, "what_it_adds_to_a_via_of_10_by_10_nm_in_r²SCAN_ohm": 196}, "adhesion": {"TiN | upper MoSi2": {"work_of_adhesion_J_m2": {"r²SCAN": 2.96, "PBEsol": 3.54, "RPBE": 2.23}, "work_functions_of_the_parted_faces_in_r²SCAN_eV": {"lower half": 6.85, "upper half": 4.13}}}, "other_low_forms": [{"r²SCAN_energy_over_the_given_form_J_m2": 0.021, "r²SCAN_specific_resistance_fOhm_m2": 64.1, "doubts": ["Some of these results are doubtful; see the notes after them."], "notes_on_the_results": {"doubts": ["In r²SCAN: a crystal has few channels. "]}}], "with_copper_for_comparison": {"Cu(111) | 3 atomic planes of N-terminated TiN(111) | Cu(111)": {"specific_resistance_fOhm_m2": {"r²SCAN": 2.14, "PBEsol": 1.83, "LAK": 2.37}, "work_of_adhesion_J_m2": {"r²SCAN": 3.61, "PBEsol": 3.61, "RPBE": 2.35}}}, "bonds_and_charges_in_r²SCAN": {"lower MoSi2 | TiN": {"spacing_of_the_two_first_layers_A": 1.66, "their_ranges_of_heights_A": [0.4, 0.33], "pairs_of_the_two_materials": {"Si-N": {"shortest_A": 1.82, "within_2.18_A": {"per_nm2": 11.2, "mean_A": 1.84}}, "Si-Ti": {"shortest_A": 2.98, "within_3.07_A": {"per_nm2": 11.2, "mean_A": 3.02}}, "Mo-N": {"shortest_A": 2.13, "within_2.59_A": {"per_nm2": 13.1, "mean_A": 2.25}}, "Mo-Ti": {"shortest_A": 2.75, "within_3.48_A": {"per_nm2": 9.3, "mean_A": 3.12}}}, "atoms_at_the_interface": {"lower MoSi2": {"Si": {"atoms": 6, "mean_bader_charge_e": 0.67}, "Mo": {"atoms": 3, "mean_bader_charge_e": 0.55}}, "TiN": {"N": {"atoms": 7, "mean_bader_charge_e": -1.8}}}}, "TiN | upper MoSi2": {"spacing_of_the_two_first_layers_A": 1.66, "their_ranges_of_heights_A": [0.33, 0.4], "pairs_of_the_two_materials": {"N-Si": {"shortest_A": 1.82, "within_2.18_A": {"per_nm2": 11.2, "mean_A": 1.84}}, "N-Mo": {"shortest_A": 2.13, "within_2.59_A": {"per_nm2": 13.1, "mean_A": 2.25}}, "Ti-Si": {"shortest_A": 2.98, "within_3.07_A": {"per_nm2": 11.2, "mean_A": 3.02}}, "Ti-Mo": {"shortest_A": 2.75, "within_3.48_A": {"per_nm2": 9.3, "mean_A": 3.12}}}, "atoms_at_the_interface": {"TiN": {"N": {"atoms": 7, "mean_bader_charge_e": -1.8}}, "upper MoSi2": {"Mo": {"atoms": 3, "mean_bader_charge_e": 0.55}, "Si": {"atoms": 6, "mean_bader_charge_e": 0.67}}}}, "the leads' deeper relaxed planes": {"lower MoSi2": {"Si": {"atoms": 12, "mean_bader_charge_e": -0.08}, "Mo": {"atoms": 6, "mean_bader_charge_e": 0.17}}, "upper MoSi2": {"Mo": {"atoms": 6, "mean_bader_charge_e": 0.17}, "Si": {"atoms": 12, "mean_bader_charge_e": -0.08}}}, "net_bader_charge_e_per_nm2": {"lower MoSi2": 10.6, "TiN": -21.3, "upper MoSi2": 10.6}}, "notes": ["In r²SCAN, PBEsol and LAK: a crystal has few channels. "], "structure": {"about": "The relaxed slab. Its first 18 atoms and its next 18 are perfect crystal, which the lower and the upper lead continue.", "cell_A": [[7.8514, 0.0, 0.0], [-3.9257, 6.8136, 0.0], [0.0, 0.0, 37.0]], "atoms_A": [["Si", -1.292, 2.271, 8.761], ["Si", 2.634, 0.0, 8.761], ["Si", 2.634, 4.542, 8.761], ["Si", 5.218, 4.542, 8.761], ["Si", 1.292, 2.271, 8.761], ["Si", 5.218, 0.0, 8.761], ["Mo", 3.926, 2.271, 8.761], ["Mo", 0.0, 0.0, 8.761], ["Mo", 0.0, 4.542, 8.761], ["Si", -1.292, 4.542, 6.5], ["Si", 2.634, 2.271, 6.5], ["Si", 6.559, 0.0, 6.5], ["Si", 1.292, 0.0, 6.5], ["Si", 1.292, 4.542, 6.5], ["Si", 5.218, 2.271, 6.5], ["Mo", 3.926, 4.542, 6.5], ["Mo", 0.0, 2.271, 6.5], ["Mo", 3.926, 0.0, 6.5], ["Mo", 3.925, 2.269, 27.984], ["Mo", -0.001, 4.54, 27.984], ["Mo", -0.001, -0.003, 27.984], ["Si", 2.633, -0.003, 27.984], ["Si", -1.293, 2.269, 27.984], ["Si", 2.633, 4.54, 27.984], ["Si", 1.291, 2.269, 27.984], ["Si", 5.217, 4.54, 27.984], ["Si", 5.217, -0.003, 27.984], ["Mo", 3.925, 4.54, 30.245], ["Mo", 3.925, -0.003, 30.245], ["Mo", -0.001, 2.269, 30.245], ["Si", 2.633, 2.269, 30.245], ["Si", -1.293, 4.54, 30.245], ["Si", 6.558, -0.003, 30.245], ["Si", 1.291, 4.54, 30.245], ["Si", 1.291, -0.003, 30.245], ["Si", 5.217, 2.269, 30.245], ["Si", 2.529, 2.146, 15.534], ["Si", 6.453, 0.115, 15.589], ["Si", -1.201, 4.539, 15.535], ["Si", 1.381, 4.447, 15.579], ["Si", 5.318, 2.378, 15.529], ["Si", -2.716, 6.807, 15.518], ["Mo", 0.003, 2.263, 15.33], ["Mo", 0.023, 6.781, 15.627], ["Mo", 3.892, 4.57, 15.726], ["Si", 2.645, 4.547, 13.321], ["Si", -1.304, 2.277, 13.222], ["Si", 2.631, -0.005, 13.272], ["Si", 5.214, -0.001, 13.313], ["Si", 5.216, 4.553, 13.283], ["Si", 1.308, 2.263, 13.22], ["Mo", 0.002, 4.572, 13.274], ["Mo", 3.926, 2.279, 13.336], ["Mo", 3.922, 6.784, 13.267], ["Si", 6.556, -0.004, 11.017], ["Si", -1.288, 4.546, 11.023], ["Si", 2.641, 2.273, 11.011], ["Si", 5.211, 2.27, 11.013], ["Si", 1.286, -0.005, 11.021], ["Si", 1.296, 4.547, 11.023], ["Mo", 3.927, 0.014, 11.027], ["Mo", 3.925, 4.529, 11.029], ["Mo", 0.0, 2.27, 11.018], ["N", 5.612, 0.249, 17.213], ["N", 2.9, 1.327, 17.123], ["N", -0.044, 2.281, 17.457], ["N", 4.984, 3.144, 17.144], ["N", 2.206, 4.308, 17.23], ["N", -0.606, 5.22, 17.136], ["N", -3.287, 6.159, 17.15], ["Ti", 2.832, 5.841, 18.412], ["Ti", 3.925, -0.002, 18.373], ["Ti", 1.093, 0.97, 18.332], ["Ti", 6.172, 1.965, 18.414], ["Ti", 3.354, 2.954, 18.361], ["Ti", 0.57, 3.857, 18.385], ["Ti", -2.248, 4.846, 18.332], ["N", 7.212, 0.652, 19.595], ["N", 4.53, 1.591, 19.61], ["N", 1.718, 2.503, 19.515], ["N", -1.059, 3.667, 19.602], ["N", 3.968, 4.53, 19.289], ["N", 1.024, 5.483, 19.623], ["N", -1.688, 6.562, 19.532], ["Mo", 0.032, 2.241, 21.019], ["Mo", 3.922, 4.547, 21.416], ["Mo", 3.901, 0.03, 21.118], ["Si", 6.64, 0.004, 21.227], ["Si", 2.543, 2.364, 21.167], ["Si", -1.394, 4.433, 21.216], ["Si", 5.125, 2.272, 21.21], ["Si", 1.395, 4.664, 21.211], ["Si", -2.529, 6.696, 21.156], ["Mo", -0.001, 4.532, 23.409], ["Mo", 0.003, 0.026, 23.478], ["Mo", 3.922, 2.238, 23.471], ["Si", -1.292, 2.257, 23.462], ["Si", 2.616, 4.547, 23.526], ["Si", 2.635, -0.002, 23.432], ["Si", 5.228, 4.534, 23.523], ["Si", 5.219, 0.002, 23.473], ["Si", 1.279, 2.264, 23.424], ["Mo", -0.002, 6.797, 25.718], ["Mo", 0.0, 2.282, 25.716], ["Mo", 3.924, 4.541, 25.727], ["Si", -1.287, 4.54, 25.732], ["Si", 6.564, 0.002, 25.724], ["Si", 2.629, 2.264, 25.723], ["Si", 1.295, 0.001, 25.729], ["Si", 5.212, 2.265, 25.722], ["Si", 1.283, 4.537, 25.735]]}, "run_times": ["r²SCAN relaxation of a bulk crystal, in our DFT code (3 atoms): 16 s on 16 vCPUs (AMD EPYC).", "r²SCAN relaxation of a bulk crystal, in our DFT code (2 atoms): 5 s on 8 vCPUs (AMD EPYC).", "r²SCAN relaxation of the bulk crystals on their common plane lattice, in our DFT code (2 atoms): 104 s on 16 vCPUs (AMD EPYC).", "search for the stack's forms with the learned potentials PET-MAD-XS and PET-MAD, 2 runs (111 atoms): 532 to 538 s each on 16 vCPUs (AMD EPYC).", "r²SCAN relaxation of the stack, in our DFT code, 5 runs (108 to 111 atoms): 349 to 520 s each on 16 vCPUs (AMD EPYC, Intel Xeon).", "r²SCAN single point of a strained bulk crystal, in our DFT code (3 atoms): 120 s on 16 vCPUs (Intel Xeon).", "r²SCAN single point, in our DFT code, 2 runs (111 atoms): 44 to 45 s each on one H100.", "r²SCAN relaxation of one of the parted halves, in our DFT code, 2 runs (45 to 66 atoms): 105 to 856 s each on 16 vCPUs (Intel Xeon).", "r²SCAN single point, in our DFT code, 2 runs (45 to 66 atoms): 392 to 973 s each on 16 vCPUs (AMD EPYC, Intel Xeon).", "PBEsol relaxation of a bulk crystal, in our DFT code (3 atoms): 18 s on 16 vCPUs (AMD EPYC).", "PBEsol single point, in our DFT code, 2 runs (45 to 66 atoms): 136 to 222 s each on 16 vCPUs (AMD EPYC).", "RPBE relaxation of a bulk crystal, in our DFT code (3 atoms): 26 s on 16 vCPUs (AMD EPYC).", "RPBE single point, in our DFT code, 2 runs (45 to 66 atoms): 338 to 536 s each on 16 vCPUs (AMD EPYC, Intel Xeon).", "PBEsol single point, in our DFT code (111 atoms): 32 s on one H100.", "RPBE single point, in our DFT code (111 atoms): 30 s on one H100.", "r²SCAN transmission in our DFT code, 3 runs (201 atoms): 75 to 351 s each on one H100.", "PBEsol transmission in our DFT code, 2 runs (201 atoms): 71 to 265 s each on one H100.", "LAK transmission in our DFT code, 2 runs (201 atoms): 83 to 377 s each on one H100."]}